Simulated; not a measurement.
{"conductor": "NiSi (MnP type)", "space_group": "Pnma (62)", "shape": "a free-standing (001) film with both faces ending in Si that, as cut, lies 0.59 Å above the next layer, of Ni", "atoms_in_the_bare_cut's_repeat": "Ni8Si8", "cover_on_the_upper_face": "H", "nominal_thickness_nm_at_r²SCAN's_lattice": 1.11, "series": ["The (001) films of NiSi (MnP type) with both faces ending in Si that, as cut, lies 0.59 Å above the next layer, of Ni, with H on the upper face", "Covers on the 1.11 nm (001) film of NiSi (MnP type) with both faces ending in Si that, as cut, lies 0.59 Å above the next layer, of Ni"], "about": "The ballistic conductance counts the channels that are open along the current, with the atoms at rest. It's the most that this perfect periodic structure could pass, with ideal contacts, and isn't a resistivity: a real line conducts far less once it's longer than a mean free path, and roughness can scatter its surface's states most.", "method": "Plane-wave PAW DFT in VASP, in r²SCAN, PBEsol and RPBE, at 450 eV, with the datasets H, Si and Ni, about 13 Å of vacuum and no dipole correction. The structure is r²SCAN's, and in PBEsol and RPBE it's scaled evenly to that method's own bulk volume, without being relaxed again. The self-consistent run, which gives the work function, has a Gaussian smearing of 0.06 eV, and k-points that span 60 Å or more. In its fixed potential we took the bands and their slopes at 1078 k-points in r²SCAN, on a mesh that is 3 times as fine near the Fermi level. Our own script then continued each level linearly across its cell of that mesh, found the chemical potential at 300 K, and averaged the number of open channels over the electrons' energies. The bulk's values are calculated likewise, along the same direction. The nominal thickness is that of a layer that holds the conductor's atoms at the bulk's mean volume for an atom. The adsorption energy is over the bare film and half of a molecule of H2, at 0 K and with no zero-point energy, so a negative one binds. 1 fΩ m² is 10⁻¹⁵ Ω m², and one quantum is 77.5 µS.", "structure_found_by": "It's a flat cut through the crystal. It keeps r²SCAN's bulk lattice along its plane, in the shortest repeat. PBEsol relaxed all its atoms, both as cut and from a shaken start with no symmetry. The shaken one ended no lower, to within 6 meV, so r²SCAN then relaxed the other. Longer repeats and other packings weren't searched, so it needn't be the lowest form, and a real film might reconstruct or break up. One H atom in each repeat was then set on the upper face at 6 places in turn, and the whole film was shaken and relaxed in PBEsol. Those ended up to 0.57 eV apart, and r²SCAN relaxed the lowest, in any symmetry that it nearly had and that cost it no energy. It did the same for the next that was over 0.02 eV higher, and this is the lower of the two. Other coverages, other orders and starts beneath the face weren't tried. The cover has one atom in each repeat of the bare film, or 5.9 per nm². It's perfectly ordered, so it changes the bands but scatters nothing. Its atoms lie 3.3 Å apart, in rows that are 5.1 Å apart and run at 0° to [010] and 90° to [100]. r²SCAN's relaxation has 0.1 eV of smearing, and k-points that span 40 Å or more. With those it also tried a start with parallel moments and one with mixed signs. No moment of 0.1 μB stayed that lowers the cell by 3 meV, so the final runs start with no spin.", "tests": "Our sums gave free electrons' exact conductance within 1% in one, two and three dimensions, but they can miscount at a node or a small gap, usually upwards, unless the mesh there is very fine. Several metals' bulk conductances are within about 1% of those that a second code, our DFT code, gave by another method, and CoSi's and CuAl2's within 3%. A finer mesh moved most tested bulks' by at most about 1%. In seven films, of Cu, Ru, Mo, NiAl, MoP, CoSi and NbAs, a cutoff of 600 eV, 5 Å more vacuum, denser k-points or a finer mesh for the bands moved r²SCAN's conductance by at most 1.1%, its excess energy by 0.4% and its work function by 0.03 eV (0.7%). ", "lab_check": "The conductance hasn't been checked against measurements. The work functions missed our check, on 24 clean faces of ten elements, in films of 1.5 nm or more, against Derry, Kern and Worth's recommended values (as arXiv:1902.07811 quotes them). On average r²SCAN's were 0.28 eV (5.9%) off, PBEsol's 0.20 eV (4.2%) and RPBE's 0.41 eV (8.7%), mostly too low, where our mark was 5%. Their changes between faces were 38 to 43% off, against a mark of 35%, though about 89% had the right sign.", "results": {"r²SCAN": {"ballistic_conductance_along": {"[010]": {"in_quanta_of_2e2_over_h_per_nm_of_width": 7.75, "per_area_of_the_cross_section_per_fOhm_m2": 0.539, "the_bulk's_per_fOhm_m2": 0.566, "over_the_bulk's": 0.951, "over_the_bare_film's": 1.01, "quanta_with_the_chemical_potential_shifted_by_eV": {"-0.2": 7.63, "-0.1": 7.65, "+0.1": 7.47, "+0.2": 6.78}, "conductivity_over_the_bulk's_if_all_states_had_one_lifetime": 0.742}, "[100]": {"in_quanta_of_2e2_over_h_per_nm_of_width": 5.27, "per_area_of_the_cross_section_per_fOhm_m2": 0.366, "the_bulk's_per_fOhm_m2": 0.647, "over_the_bulk's": 0.566, "over_the_bare_film's": 0.827, "quanta_with_the_chemical_potential_shifted_by_eV": {"-0.2": 5.1, "-0.1": 4.96, "+0.1": 6.16, "+0.2": 6.1}, "conductivity_over_the_bulk's_if_all_states_had_one_lifetime": 0.303}}, "density_of_states_at_the_chemical_potential_per_eV_and_atom_of_the_conductor": 0.352, "the_bulk's_density_of_states": 0.248, "mean_of_the_two_faces'_work_functions_eV": 4.65, "adsorption_energy_eV_per_atom": -0.55}, "PBEsol": {"lengths_scaled_by": 0.9976, "ballistic_conductance_along": {"[010]": {"in_quanta_of_2e2_over_h_per_nm_of_width": 7.91, "per_area_of_the_cross_section_per_fOhm_m2": 0.551, "the_bulk's_per_fOhm_m2": 0.577, "over_the_bulk's": 0.955, "over_the_bare_film's": 1.0, "quanta_with_the_chemical_potential_shifted_by_eV": {"-0.2": 7.87, "-0.1": 7.84, "+0.1": 7.45, "+0.2": 6.83}, "conductivity_over_the_bulk's_if_all_states_had_one_lifetime": 0.732}, "[100]": {"in_quanta_of_2e2_over_h_per_nm_of_width": 5.32, "per_area_of_the_cross_section_per_fOhm_m2": 0.371, "the_bulk's_per_fOhm_m2": 0.654, "over_the_bulk's": 0.567, "over_the_bare_film's": 0.853, "quanta_with_the_chemical_potential_shifted_by_eV": {"-0.2": 5.19, "-0.1": 5.02, "+0.1": 6.17, "+0.2": 6.27}, "conductivity_over_the_bulk's_if_all_states_had_one_lifetime": 0.3}}, "density_of_states_at_the_chemical_potential_per_eV_and_atom_of_the_conductor": 0.377, "the_bulk's_density_of_states": 0.258, "mean_of_the_two_faces'_work_functions_eV": 4.64, "adsorption_energy_eV_per_atom": -0.48}, "RPBE": {"lengths_scaled_by": 1.0158, "ballistic_conductance_along": {"[010]": {"in_quanta_of_2e2_over_h_per_nm_of_width": 8.05, "per_area_of_the_cross_section_per_fOhm_m2": 0.551, "the_bulk's_per_fOhm_m2": 0.563, "over_the_bulk's": 0.979, "over_the_bare_film's": 1.02, "quanta_with_the_chemical_potential_shifted_by_eV": {"-0.2": 8.09, "-0.1": 8.01, "+0.1": 7.43, "+0.2": 6.85}, "conductivity_over_the_bulk's_if_all_states_had_one_lifetime": 0.739}, "[100]": {"in_quanta_of_2e2_over_h_per_nm_of_width": 5.3, "per_area_of_the_cross_section_per_fOhm_m2": 0.363, "the_bulk's_per_fOhm_m2": 0.637, "over_the_bulk's": 0.569, "over_the_bare_film's": 0.89, "quanta_with_the_chemical_potential_shifted_by_eV": {"-0.2": 5.17, "-0.1": 5.24, "+0.1": 5.94, "+0.2": 6.18}, "conductivity_over_the_bulk's_if_all_states_had_one_lifetime": 0.297}}, "density_of_states_at_the_chemical_potential_per_eV_and_atom_of_the_conductor": 0.422, "the_bulk's_density_of_states": 0.276, "mean_of_the_two_faces'_work_functions_eV": 4.51, "adsorption_energy_eV_per_atom": -0.37}}, "agreement_on_the_conductance_per_area": {"[010]": {"range_across_methods_as_percent_of_their_mean": 2, "it_is": "within 3% of the bulk's in at least one method"}, "[100]": {"range_across_methods_as_percent_of_their_mean": 2, "it_is": "below the bulk's in every method"}}, "inside_the_film": {"about": "In r²SCAN. The shares of the conductance along [010] weigh each state by its projections on the atoms' spheres, which favour d orbitals.", "layers": 16, "spacings_of_the_top_layers_in_the_bulk_and_here_A": [[0.588, 0.694], [0.681, 0.637], [0.588, 0.423]], "the_cover": {"atoms_per_nm2": 5.9, "height_over_the_conductor's_highest_atom_A": 1.43, "bonds_within_1.25_times_its_shortest_A": {"Si": [1.5]}, "percent_of_the_conductance": 0.3}, "percent_of_the_conductance_by_layer_from_the_top": [["Si", 2.7], ["Ni", 11.4], ["Ni", 7.4], ["Si", 1.9], ["Si", 2.2], ["Ni", 8.6], ["Ni", 9.0], ["Si", 2.2], ["Si", 2.1], ["Ni", 9.4], ["Ni", 9.2], ["Si", 2.3], ["Si", 2.5], ["Ni", 9.9], ["Ni", 13.6], ["Si", 5.3]]}, "structure_in_r²SCAN": {"repeat_A": [[3.3378, 0.0, 0.0], [0.0, 5.1166, 0.0]], "currents'_directions": {"[010]": [1.0, 0.0, 0.0], "[100]": [0.0, -1.0, 0.0]}, "atoms_A": [["Si", 4.168, -0.917, 7.717], ["Ni", 2.5, -2.394, 8.125], ["Ni", 2.5, 0.115, 8.754], ["Si", 4.168, -3.432, 9.252], ["Si", 2.5, -1.566, 10.271], ["Ni", 4.168, 0.019, 10.826], ["Ni", 4.168, -2.551, 11.501], ["Si", 2.5, -4.155, 12.107], ["Si", 4.168, -0.875, 13.03], ["Ni", 2.5, -2.475, 13.626], ["Ni", 2.5, 0.068, 14.278], ["Si", 4.168, -3.441, 14.86], ["Si", 2.5, -1.566, 15.926], ["Ni", 4.168, -0.007, 16.349], ["Ni", 4.168, -2.679, 16.986], ["Si", 2.5, -4.265, 17.681], ["H", 2.5, 0.396, 19.107]]}, "run_times": ["r²SCAN relaxation of a bulk crystal, in VASP, 2 runs (8 atoms): 88 to 351 s each on 16 vCPUs (AMD EPYC).", "r²SCAN bands of a bulk crystal, in VASP (8 atoms): 718 s on 32 vCPUs (AMD EPYC).", "PBEsol relaxation of a bulk crystal, in VASP, which ended unfinished (8 atoms): 273 s on 16 vCPUs (AMD EPYC).", "PBEsol relaxation of a bulk crystal, in VASP (8 atoms): 122 s on 16 vCPUs (AMD EPYC).", "PBEsol bands of a bulk crystal, in VASP (8 atoms): 364 s on 32 vCPUs (AMD EPYC).", "RPBE relaxation of a bulk crystal, in VASP, which ended unfinished (8 atoms): 314 s on 16 vCPUs (AMD EPYC).", "RPBE relaxation of a bulk crystal, in VASP (8 atoms): 87 s on 16 vCPUs (AMD EPYC).", "RPBE bands of a bulk crystal, in VASP (8 atoms): 421 s on 32 vCPUs (AMD EPYC).", "PBEsol relaxation of a film, in VASP, 10 runs (16 to 17 atoms): 86 to 1,412 s each on 16 vCPUs (AMD EPYC, Intel Xeon).", "r²SCAN relaxation of a film, in VASP, 3 runs (16 to 17 atoms): 546 to 1,497 s each on 16 vCPUs (AMD EPYC, Intel Xeon).", "r²SCAN single point of a film, in VASP, 7 runs (16 to 17 atoms): 432 to 866 s each on 16 vCPUs (AMD EPYC, Intel Xeon).", "r²SCAN bands of a film, in VASP, 2 runs (16 to 17 atoms): 8,992 to 9,955 s each on 16 vCPUs (AMD EPYC).", "r²SCAN single point of a bulk crystal, in VASP (8 atoms): 356 s on 16 vCPUs (Intel Xeon).", "PBEsol bands of a film, in VASP, 2 runs (16 to 17 atoms): 3,840 to 4,766 s each on 16 vCPUs (AMD EPYC).", "PBEsol single point of a bulk crystal, in VASP (8 atoms): 287 s on 16 vCPUs (Intel Xeon).", "RPBE bands of a film, in VASP, 2 runs (16 to 17 atoms): 3,750 to 4,811 s each on 16 vCPUs (AMD EPYC, Intel Xeon).", "RPBE single point of a bulk crystal, in VASP (8 atoms): 151 s on 16 vCPUs (AMD EPYC).", "PBEsol relaxation of a film, in VASP, which ended unfinished (17 atoms): 1,518 s on 16 vCPUs (Intel Xeon).", "r²SCAN relaxation of a molecule, in VASP, 2 runs (2 atoms): 26 to 31 s each on 16 vCPUs (AMD EPYC).", "r²SCAN single point of a molecule, in VASP (2 atoms): 12 s on 16 vCPUs (AMD EPYC).", "PBEsol single point of a film, in VASP (16 atoms): 178 s on 16 vCPUs (AMD EPYC).", "PBEsol relaxation of a molecule, in VASP, 2 runs (2 atoms): 6 to 11 s each on 16 vCPUs (AMD EPYC, Intel Xeon).", "PBEsol single point of a molecule, in VASP (2 atoms): 7 s on 16 vCPUs (AMD EPYC).", "RPBE single point of a film, in VASP (16 atoms): 309 s on 16 vCPUs (AMD EPYC).", "RPBE relaxation of a molecule, in VASP, 2 runs (2 atoms): 6 to 25 s each on 16 vCPUs (AMD EPYC).", "RPBE single point of a molecule, in VASP (2 atoms): 8 s on 16 vCPUs (AMD EPYC)."]}